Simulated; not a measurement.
{"formula": "Hf3O3N2", "space_group": "Cm", "property": "spin–orbit splittings at the band edges", "method": {"name": "r²SCAN with spin–orbit coupling", "program": "dft", "known_error": "In our tests on 11 semiconductors with no atom heavier than tellurium, r²SCAN's split-off energies were typically 5% under the measured ones (in Carrier and Wei, arXiv:cond-mat/0403409), while its gaps are usually too narrow, and its spin splittings have had only one test against measurement (Sakano et al., arXiv:1205.3005)."}, "notes": ["The bands, and so the gap, were made self-consistent with spin–orbit coupling, with no atom moved.", "Coordinates of k are in the reciprocal axes of the conventional cell.", "The remaining notes are on the crystal's structure and ground state.", "The gap in r²SCAN is typically 20 to 30% too narrow, by our tests."], "caution": "The crystal's structure or ground state is in some doubt; see the notes after the results.", "structure": {"cell": {"a": 10.465, "b": 4.037, "c": 10.541, "beta": 90.37}, "sites": [["Hf", "2a", 0, 0, 0], ["Hf", "2a", 0.0023, 0, 0.3781], ["Hf", "2a", 0.0527, 0, 0.6809], ["Hf", "2a", 0.6685, 0, 0.1891], ["Hf", "2a", 0.7135, 0, 0.5004], ["Hf", "2a", 0.7164, 0, 0.8716], ["O", "2a", 0.1076, 0, 0.1846], ["O", "2a", 0.1689, 0, 0.866], ["O", "2a", 0.8147, 0, 0.3211], ["O", "2a", 0.8191, 0, 0.0563], ["O", "2a", 0.9043, 0, 0.5531], ["O", "2a", 0.9083, 0, 0.8248], ["N", "2a", 0.1591, 0, 0.5114], ["N", "2a", 0.5566, 0, 0.3553], ["N", "2a", 0.5621, 0, 0.0102], ["N", "2a", 0.6225, 0, 0.6931]], "relaxed_in": "r²SCAN", "starting_structure": "a calculated one from the Alexandria database"}, "values": {"r²SCAN_gap_without_the_coupling_eV": 3.6, "r²SCAN_gap_with_the_coupling_eV": 3.55, "valence_top_at": "near k = (0.01, 0.18, −0.5)", "conduction_bottom_at": "near k = (0.79, 0, 0.09)", "valence_spin_splitting_meV": 80, "conduction_spin_splitting_meV": 20, "conduction_spin_splitting_coefficient_α_eV_Å": 0.09}, "ground_state": {"method": "r²SCAN", "program": "dft", "energy_above_hull_meV_per_atom": 20, "magnetic_order": "none"}, "notes_on_the_results": {"notes": ["Without the coupling, neither edge is a threefold level that lies clear of the other bands, so no split-off energy is given.", "Spins at the valence edge: the band's two branches lie 80 meV apart, with their spins roughly along [0 0 1]. The edge is a valley away from the k-points at which time reversal makes them meet, so it has no linear coefficient. Of such points the band comes nearest to the edge at Γ, 128 meV lower, near which its branches part by 2αk, with α of 0.15 eV Å along [0 1 0] and next to nothing across it.", "Spins at the conduction edge: the band's two branches lie 20 meV apart. The edge lies 0.137 Å⁻¹ from the zone-boundary point k = (1, 0, 0), where time reversal makes them meet, and 8.3 meV lower than the band there. Near that point they part by 2αk, with a linear coefficient α of 0.09 eV Å roughly along [3 0 −2] and next to nothing across it. The spins mix Rashba's pattern with Dresselhaus's. Their component along any one axis makes up at most 88% of their squared length, with each direction of k weighted by its splitting squared. By the same measure, Rashba's pattern makes up 59%.", "The remaining notes are on the crystal's structure and ground state.", "The crystal lies 20 meV per atom above another structure of this formula, one from our own calculations in space group Cmc2_1."]}, "run_times": {"this_property": ["r²SCAN+SOC single point with band energies (16 atoms, 48 k-points, with a search for the band edges over many further k-points): 7.5 min on 16 vCPUs (AMD EPYC)."]}}